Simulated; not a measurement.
{"property": "capture of carriers at a defect's level", "host": "diamond", "formula": "C", "space_group": "Fd-3m", "defect": "Ge on a site of C next to a vacancy of C", "symbol": "Ge_C–v_C", "level": "(0/-1)", "series": ["Capture at the levels of Ge_C–v_C in diamond", "Capture at the (0/-1) level of Ge_C in diamond, alone and with a neighbouring defect", "Capture at the (0/-1) level of v_C in diamond, alone and with a neighbouring defect"], "method": "Every value is calculated by DFT, and not measured, in our plane-wave PAW DFT code. Each is under its method's name: the screened hybrid HSE06; DD-r²SCAN, which is r²SCAN with a share of 1/ε∞ = 0.173 of unscreened exact exchange; the middle-range hybrid HISS; or plain r²SCAN, whose gap is too narrow. The cell has 216 sites, on r²SCAN's lattice, with a shifted 2×2×2 k-mesh and smooth cutoffs centred on 390 eV (HSE06, DD-r²SCAN, HISS and r²SCAN). Each charge's start came from a search of many sites, shapes and spins in r²SCAN and HSE06, on an earlier build. HSE06 relaxed those starts. To find two states that a downhill path joins, one charge's structure is then given the other charge and relaxed. Each method relaxed both states at those spins, and followed each along the line through the minima, with closed shells kept unpolarised. Lower electronic states were searched for at both minima's structures, and not at the other points. The points take a looser SCF tolerance than the default, which moved a test's energy by under 0.2 meV. Where the carrier leaves its orbital on the defect, the difference of the two curves is extended as a straight line. Levels have Kumagai and Oba's correction (Phys. Rev. B 89, 195205), and count from that method's own band edges. Cross-sections follow Alkauskas, Yan and Van de Walle (Phys. Rev. B 90, 075202), on each method's anharmonic curves. All take HSE06's electron–phonon coupling with the bands within 26 meV of the edge, uncorrected for the cell's charge, and a point charge's Sommerfeld factor at HSE06's harmonic mean mass. That analysis is by our own code. There is no spin–orbit coupling, dispersion term, vibrational entropy or narrowing of the gap by vibrations.", "lab_check": {"result": "This kind missed most of the marks that were set before it was compared with measurements. Only its levels passed. The figures are HSE06's, mostly for Si, Ge and GaN, and no gate oxide or silicon nitride was checked.", "levels": "Passed in HSE06 and DD-r²SCAN, and missed in the other two. 55 of 57 were found, and missed by 0.13 eV on average (10% of the gap), and by up to 0.67. DD-r²SCAN's missed by 0.13, HISS's by 0.18 and r²SCAN's by 0.28. Differences within a host missed by 0.14 eV, which is 90% of their mean size, though those over 0.2 eV had the right sign in 93% of pairs. The only three in oxides (Ga₂O₃ and ZnO) were all about 0.4 eV too shallow (34 to 71% of their depth). HSE06's gaps of GaN and AlN are 8% too narrow, and the other hybrids' 5 to 16% too wide. Oxides' gaps may be further off.", "relaxation_energies": "Missed. 20 were too large by 0.17 eV on average (53% of the measured mean), as an offset and not a factor, and the other hybrids' were larger still. In GaN about 0.07 eV of that comes from how the measured ones are defined. Changes within a host were good to 28%, and those over 0.1 eV had the right sign in 96% of pairs. Ten phonon energies were 37% too low, largely as they leave out the ions beyond the cell.", "light": "Missed. All 16 energies were too low, by 0.45 eV on average (17%; DD-r²SCAN's missed by 12% and HISS's by 11%) and by up to 1.3 in ZnO, though changes over 0.2 eV within a host all had the right sign. Ten widths in GaN were within 11% on average, but their order was unreliable.", "cross_sections": "Missed badly. 30 of 44 got a value. The 16 that release under three times their relaxation energy were off by a median factor of 10, and by up to 10⁵. The other 14 were off by a median factor of about 6,000, and by up to 10¹⁰ or more, nearly all too low, as were all 7 at attractive centres.", "barriers": "Missed. The cross-sections' own had a value for only 11, which missed by 0.02 eV on average, or as much as their size. Of the 16 classical barriers on the curves, 8 were under 0.1 eV, and the rest were 0.12 to 2.3 eV. So a high barrier or a small cross-section here doesn't show that the real capture is slow."}, "known_error": "A random sample, of 69 levels of 25 defects, was repeated in HSE06 in a cell about twice as large, at one k-point. In gaps over 2 eV the levels moved by 0.3% of the gap on average, the relaxation energies by 1.5% of their mean and the barriers by 5% of theirs. In narrower gaps those were 1.3%, 7% and 27%, the last mostly in a few cases. Cross-sections typically moved under twofold, but at worst by over 10⁵ (in Ge). By the later, fuller set of those repeats, about one in nine distances between the minima, and one in seven Huang–Rhys factors, moved by 10% or more. Searching 26 crossings in all coordinates changed their barriers by about 20% of their mean, and lowered 5 by over 0.1 eV. In a small cell, VASP's HSE06 repeated 172 sums of the two relaxation energies to 0.3% of their mean in the wider gaps, and to 0.5% in the narrower. In one more it ended in another electronic state, and was 55% higher. A barrier that rests on an extended curve is rough. Searching 61 defects again, with three times the random moves, found a lower state at 7 of their 183 stable charges (4%).", "definitions": "Q is the mass-weighted distance along the straight line from the higher charge's minimum (x = 0) to the lower's (x = 1). A charge's relaxation energy is its energy at the other's structure above its own minimum. Its phonon energy is from the cell's curvature along Q about that minimum, and its Huang–Rhys factor counts the phonons in its relaxation. A barrier on the curves is the least classical energy at which the two states meet, with the carrier at its band's edge. Tunnelling or a crossing off the line can make a real activation energy far lower, and a repulsive centre's field adds to it. Marcus's is (released − λ)²/4λ, for the mean relaxation energy λ, where the two are within twofold. A capture is inverted if it releases more than the final charge's relaxation energy. Light's energies are vertical ones, between the level and that band's edge. They're given where they lie in the gap and both charges keep the carrier on the defect, and don't show that it glows. A width is at half height, for a Gaussian. It takes one vibration along the line for all those in the cell, and so is narrower than they would give wherever soft and stiff ones both take part. A cross-section is for direct capture by many phonons alone, into one final structure, and is the coefficient over √(3kT/m), with the density-of-states mass. It leaves out capture through excited or hydrogen-like states, other vibrations, Auger capture and light, so a real one can be far larger. The carrier is taken to be in its band, though many oxides trap holes by themselves. A host's atom between the sites, with an empty site beside it, has sometimes just swung aside by about 1 Å, with its bonds whole. A small v is a vacancy.", "notes_with_values_in_HSE06_unless_they_name_another_method": ["Some of these results are doubtful; see the notes after them."], "band_gap_eV": {"HSE06": 5.29, "DD-r²SCAN": 5.59, "HISS": 6.02, "r²SCAN": 4.36}, "level_above_valence_band_eV": {"HSE06": 1.93, "DD-r²SCAN": 2.05, "HISS": 2.23, "r²SCAN": 1.52}, "distance_between_the_minima_u½Å": {"HSE06": 0.22, "DD-r²SCAN": 0.22, "HISS": 1.02, "r²SCAN": 0.17}, "longest_move_of_an_atom_Å": {"HSE06": 0.02, "DD-r²SCAN": 0.02, "HISS": 0.11, "r²SCAN": 0.02}, "states": [{"charge": 0, "net_spin_μB": 2, "structure_in_HSE06": "One Ge lies about midway between a 4-fold site of C and a 4-fold site of C, both empty, with 6 C at 2.02 Å.", "relaxation_energy_eV": {"HSE06": 0.06, "DD-r²SCAN": 0.06, "HISS": 0.09, "r²SCAN": 0.04}, "phonon_energy_meV": {"HSE06": 103, "DD-r²SCAN": 103, "HISS": 30, "r²SCAN": 107}, "Huang_Rhys_factor": {"HSE06": 0.58, "DD-r²SCAN": 0.61, "HISS": 3.1, "r²SCAN": 0.36}}, {"charge": -1, "net_spin_μB": 1, "structure_in_HSE06": "One Ge lies about midway between a 4-fold site of C and a 4-fold site of C, both empty, with 6 C at 2.01 to 2.03 Å.", "relaxation_energy_eV": {"HSE06": 0.06, "DD-r²SCAN": 0.06, "HISS": 0.2, "r²SCAN": 0.03}, "phonon_energy_meV": {"HSE06": 104, "DD-r²SCAN": 104, "HISS": 41, "r²SCAN": 99}, "Huang_Rhys_factor": {"HSE06": 0.58, "DD-r²SCAN": 0.61, "HISS": 4.9, "r²SCAN": 0.32}}], "electron_capture": {"reaction": "Ge_C–v_C(0) + e⁻ → Ge_C–v_C(-1)", "centre": "neutral", "energy_released_eV": {"HSE06": 3.37, "DD-r²SCAN": 3.54, "HISS": 3.79, "r²SCAN": 2.84}, "barrier_rests_on_an_extended_curve_in": "HSE06, DD-r²SCAN and HISS", "barrier_on_the_curves_eV": {"HSE06": "over 2.5", "DD-r²SCAN": "over 2.5", "HISS": "over 2.5", "r²SCAN": "over 2.5"}, "Marcus's_barrier_eV": {"HSE06": "over 2.5", "DD-r²SCAN": "over 2.5", "r²SCAN": "over 2.5"}, "emitted_light_eV": {"HSE06": 3.31, "DD-r²SCAN": 3.47, "HISS": 3.59, "r²SCAN": 2.8}, "its_width_at_0_K_eV": {"HSE06": 0.18, "DD-r²SCAN": 0.19, "HISS": 0.24, "r²SCAN": 0.11}, "absorbed_light_that_frees_the_carrier_eV": {"HSE06": 3.43, "DD-r²SCAN": 3.6, "HISS": 3.89, "r²SCAN": 2.87}, "doubts_on_the_cross_section": "In HSE06 the capture releases over three times its relaxation energy, where one vibration gives far too little, and other routes usually take over.", "direct_multiphonon_cross_section_at_300_K_cm²": {"HSE06": "under 1e-24", "DD-r²SCAN": "under 1e-24", "HISS": "under 1e-24", "r²SCAN": "under 1e-24"}, "in_HSE06": {"coupling_eV_per_u½Å": 0.023, "coupling_taken_at": "Ge_C–v_C(-1)", "Sommerfeld_factor_at_300_K": 1.0}}, "hole_capture": {"reaction": "Ge_C–v_C(-1) + h⁺ → Ge_C–v_C(0)", "centre": "attractive", "energy_released_eV": {"HSE06": 1.93, "DD-r²SCAN": 2.05, "HISS": 2.23, "r²SCAN": 1.52}, "barrier_rests_on_an_extended_curve_in": "r²SCAN", "barrier_on_the_curves_eV": {"HSE06": "over 2.5", "DD-r²SCAN": "over 2.5", "HISS": "not found, as the level stops moving", "r²SCAN": "over 2.5"}, "Marcus's_barrier_eV": {"HSE06": "over 2.5", "DD-r²SCAN": "over 2.5", "r²SCAN": "over 2.5"}, "emitted_light_eV": {"HSE06": 1.87, "DD-r²SCAN": 1.99, "HISS": 2.13, "r²SCAN": 1.48}, "its_width_at_0_K_eV": {"HSE06": 0.18, "DD-r²SCAN": 0.19, "HISS": 0.09, "r²SCAN": 0.16}, "absorbed_light_that_frees_the_carrier_eV": {"HSE06": 1.99, "DD-r²SCAN": 2.11, "HISS": 2.43, "r²SCAN": 1.55}, "doubts_on_the_cross_section": "In HSE06 the capture releases over three times its relaxation energy, where one vibration gives far too little, and other routes usually take over. An attractive centre often captures much faster through its hydrogen-like states.", "direct_multiphonon_cross_section_at_300_K_cm²": {"HSE06": "under 1e-24", "DD-r²SCAN": "under 1e-24", "r²SCAN": "under 1e-24"}, "in_HSE06": {"coupling_eV_per_u½Å": 0.036, "coupling_taken_at": "Ge_C–v_C(0)", "Sommerfeld_factor_at_300_K": 16.0}}, "agreement_between_methods": {"the_level_lies": {"in the gap's lower half": "HSE06, DD-r²SCAN, HISS and r²SCAN"}, "the_lower_barrier_on_the_curves_is": {"neither, within 0.05 eV or both too high": "HSE06, DD-r²SCAN and r²SCAN"}, "the_electron's_capture_is": {"inverted": "HSE06, DD-r²SCAN, HISS and r²SCAN"}, "the_hole's_capture_is": {"inverted": "HSE06, DD-r²SCAN, HISS and r²SCAN"}, "range_of_λ_among_the_hybrids_as_percent_of_its_mean": 99}, "atoms_in_HSE06": {"orbital_that_takes_the_carrier": "By Löwdin's projections at x = 0.5 and one k-point, which can make like atoms differ, it has 18% on C3 (mostly p), 18% on C2 (mostly p), 17% on C4 (mostly p) and 17% on C1 (mostly p), and 6% on the half of the atoms that is furthest from the defect.", "bonds_and_near_distances_that_change_most_Å_from_0_to_-1": ["C3–Ge1 2.023 → 2.007", "C4–Ge1 2.023 → 2.007", "C2–Ge1 2.023 → 2.007", "C1–Ge1 2.023 → 2.007", "C8–C6 1.526 → 1.517", "C5–C7 1.526 → 1.517"], "columns": "atom | place at x = 0, in Å from the defect's middle | move to x = 1, in Å | moments at x = 0 and 1, in μB", "nearest_atoms": ["Ge1 | 0.00 0.00 0.00 | 0.00 0.00 0.00 | 0.10 0.05", "C1 | 1.37 -0.57 -1.37 | -0.02 0.00 0.00 | 0.19 0.04", "C2 | 1.37 1.37 0.57 | -0.02 0.00 0.00 | 0.19 0.04", "C3 | -1.37 -1.37 -0.57 | 0.02 0.00 0.00 | 0.19 0.04", "C4 | -1.37 0.57 1.37 | 0.02 0.00 0.00 | 0.19 0.04", "C5 | 0.45 2.26 1.38 | 0.01 0.01 0.01 | 0.02 0.00", "C6 | -0.45 -2.26 -1.38 | -0.01 -0.01 -0.01 | 0.02 0.00", "C7 | 1.34 3.14 2.25 | 0.00 0.00 0.00 | 0.01 0.00", "C8 | -1.34 -3.14 -2.25 | 0.00 0.00 0.00 | 0.01 0.00"]}, "curves_in_HSE06": {"columns": "x | Q in u½Å | the cell's energy in eV above its own minimum, of Ge_C–v_C(0) | of Ge_C–v_C(-1). Brackets mark a point that the curve leaves out, as one charge's electrons are changing their state there or before it, and a dash one that wasn't obtained.", "points": ["-6.78 | -1.47 | 2.593 | –", "-4.94 | -1.07 | 1.394 | –", "-3.21 | -0.69 | 0.596 | (0.668)", "-1.54 | -0.33 | 0.138 | 0.380", "0.00 | 0.00 | 0.000 | 0.060", "0.50 | 0.11 | 0.015 | 0.015", "1.00 | 0.22 | 0.059 | 0.000", "2.53 | 0.55 | 0.382 | 0.142", "4.13 | 0.89 | 1.030 | 0.604", "5.75 | 1.25 | 2.014 | 1.404", "7.44 | 1.61 | 3.398 | 2.604"]}, "repeats": {"HSE06_in_96_sites_at_one_k_point": {"level_above_valence_band_eV": 1.89, "distance_u½Å": 0.19, "relaxation_energies_eV": [0.05, 0.05], "barriers_eV": {"electron": "over 2.5", "hole": "over 2.5"}, "sum_of_that_cell's_own_two_relaxation_energies_at_those_structures_eV": {"HSE06 in our DFT code": 0.108, "HSE06 in VASP 6.6.1, at 600 eV": 0.108}}}, "host_crystal": {"primitive_cell_Å": ["0.0000 1.7799 -1.7799", "-1.7799 -1.7799 0.0000", "0.0000 1.7799 1.7799"], "supercell_matrix": [[-3, 0, 3], [-3, 0, -3], [-3, -6, -3]], "nearest_image_Å": 10.7, "means_over_directions_in_r²SCAN": {"optical_permittivity": 5.78, "static_permittivity": 5.78}, "masses_of_one_band_and_valley_in_HSE06": {"electron": {"density_of_states": 0.48, "harmonic_mean": 0.37}, "hole": {"density_of_states": 0.61, "harmonic_mean": 0.33}}}, "notes_on_the_results": {"notes_with_values_in_HSE06_unless_they_name_another_method": ["In HISS the level stops moving along the line before it reaches the valence band. An excited state, which an extended curve may follow, or other motions could still take it there, so this doesn't show that holes are captured slowly."]}, "run_times": ["HSE06 relaxation and search for lower electronic states in our DFT code, 3 runs (215 atoms): 27 to 39 s each on one H100.", "HSE06 in our DFT code: both charges' relaxations, the points of both curves, and the searches for lower electronic states, 2 runs (95 to 215 atoms): 84 to 188 s each on one H100.", "HSE06 relaxation of the perfect supercell, and band edges in the primitive cell, in our DFT code (216 atoms): 9 s on one H200.", "HSE06 electron–phonon couplings with the band edges in our DFT code (215 atoms): 150 s on one H100.", "DD-r²SCAN in our DFT code: both charges' relaxations, the points of both curves, and the searches for lower electronic states (215 atoms): 202 s on one H100.", "DD-r²SCAN relaxation of the perfect supercell, and band edges in the primitive cell, in our DFT code (216 atoms): 15 s on one H200.", "HISS in our DFT code: both charges' relaxations, the points of both curves, and the searches for lower electronic states (215 atoms): 255 s on one H100.", "HISS relaxation of the perfect supercell, and band edges in the primitive cell, in our DFT code (216 atoms): 27 s on one H200.", "r²SCAN in our DFT code: both charges' relaxations, the points of both curves, and the searches for lower electronic states (215 atoms): 2,216 s on 32 vCPUs (Intel Xeon).", "r²SCAN relaxation of the perfect supercell, and band edges in the primitive cell, in our DFT code (216 atoms): 27 s on 32 vCPUs (Intel Xeon).", "HSE06 relaxation of the perfect supercell, and band edges in the primitive cell, in our DFT code (96 atoms): 13 s on one H100."]}